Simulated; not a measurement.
{"formula": "CdP2", "space_group": "I4_122", "property": "refractive index and optical absorption", "method": {"name": "r²SCAN by independent particles, moved to HSE06's gap, without excitons, local fields, phonons or spin–orbit coupling", "program": "dft", "known_error": "In our tests on 54 crystals with direct gaps over 1.2 eV, it missed the refractive index measured below the gap by 3% on average, while Abbe numbers were about a quarter too high, and absorption near the edge was often only half the measured."}, "notes": ["The onsets share the error of HSE06's gap. In our tests on 150 semiconductors to which it gave 1 to 4 eV, HSE06 missed the measured gap by 0.3 eV on average, and was up to about 1 eV too narrow in ionic ones.", "Coordinates of k are in the reciprocal axes of the conventional cell."], "values": {"refractive_index_at_long_wavelengths": 3.12, "electronic_permittivity": 9.74, "refractive_index_at_589_nm": 3.6, "refractive_index_at_589_nm_by_polarisation": {"across c": 3.51, "along c": 3.79}, "birefringence_at_long_wavelengths": 0.193, "birefringence_at_589_nm": 0.289, "abbe_number": null, "onset_of_direct_absorption_at_1_per_μm_eV": 2.29, "onset_above_band_gap_eV": 0.92, "onset_of_direct_absorption_at_10_per_μm_eV": 2.86, "direct_absorption_at_589_nm_per_μm": 0, "efficiency_of_an_ideal_solar_cell_0.5_μm_thick_by_direct_absorption_percent": 9.1}, "measured": ["Measured on CdP2 (tetragonal): electronic permittivity 8.1 (single crystal, in the basal plane, 300 K, infrared reflectivity oscillator fit).", "Measured on CdP2 (tetragonal): electronic permittivity 7.7 (single crystal, along c, 300 K, infrared reflectivity oscillator fit).", "Measured on CdP2 (P43212): refractive index 3.281 (single crystal, at 632.8 nm, along c, 293 K).", "Measured on CdP2 (P43212): refractive index 3.422 (single crystal, at 632.8 nm, in the basal plane, 293 K)."], "structure": {"cell": {"a": 7.75, "c": 4.481}, "sites": [["Cd", "4a", 0, 0, 0], ["P", "8f", 0.4234, 0.25, 0.125]], "relaxed_in": "r²SCAN", "starting_structure": "a calculated one from the Alexandria database"}, "ground_state": {"method": "r²SCAN", "program": "dft", "energy_above_hull_meV_per_atom": 20, "magnetic_order": "none"}, "notes_on_the_results": {"notes": ["Every transition is moved up by 0.38 eV, which makes the least direct gap 2.16 eV, as in HSE06. The band gap in HSE06 is 1.37 eV, and without phonons nothing is absorbed between the two.", "The transition across r²SCAN's least direct gap, at the zone-boundary point k = (1, 0, 0), is allowed: its Kane energy 2|p|²/m is 3.45 eV, as a mean over polarisations (0.00 across c and 10 along c).", "Some polarisation reaches 1 per μm at 2.20 eV, and at 2.33 eV all of them do, a spread of 0.13 eV. By axis, it is first reached at 2.33 eV across c and 2.20 eV along c.", "Up to 9 eV, the mean ε₂, smoothed, has a peak of 18 at 3.7 eV.", "The mean index rises by 0.5396 from 656 to 486 nm, for an Abbe number of 4.8, which doesn't count, since the crystal absorbs at or near those wavelengths.", "Sunlight (AM1.5G) offers 34.0 mA/cm² above the band gap of 1.37 eV, of which a film 500 nm thick on a mirror, with no reflection at its front, absorbs 9.5 by direct transitions. With only the radiative loss of a perfect absorber with that gap, a film's efficiency would be 9.1%. With so indirect a gap a real film also absorbs with a phonon's help, as silicon does, and could be far more efficient.", "The remaining notes are on the crystal's structure and ground state.", "The crystal lies 20 meV per atom above another structure of this formula, one from the Materials Project in space group P4_12_12.", "At its size, the gap in r²SCAN is typically 20 to 40% too narrow, by our tests, and can be under half the real one."]}, "run_times": {"this_property": ["HSE06 single point with band energies (6 atoms, 6×6×6 k-mesh, bands at 1 k-point): 29 s on 16 vCPUs (AMD EPYC).", "r²SCAN single point with independent-particle optics, 2 runs (6 atoms, 160 k-points): 8 s (1 k-point for the optics, 11 empty bands) and 76 s (26 empty bands) on 4 vCPUs (AMD EPYC).", "Together these used 13 vCPU-minutes."]}}